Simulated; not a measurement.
{"formula": "BaNiS2", "space_group": "P4/nmm", "property": "surface energy and work function", "of": {"face": "(1 1 1)", "termination": "Ni, with Ba at 0.66 Å beneath it as cut"}, "method": {"name": "r²SCAN on a slab", "program": "dft", "known_error": "In our r²SCAN tests on four faces of Fe and Ni, work functions were 0.25 to 1.0 eV too low, and Fe's mean surface energy matched measurement; other magnets' are untested."}, "notes": ["The surface stress is rough: in our test on one face of a metal, it went from 0.8 to 1.9 N/m with the mesh and the thickness.", "The moments are sizes, for each element's outermost atoms, however deep those lie. Each is within a sphere whose radius is about 0.4 of its atom's shortest bond, so a change in that bond at the face changes the value by that alone.", "The cut breaks 13.4 Ba–S (3.20 to 3.52 Å) and 6.7 Ni–S (2.36 Å) bonds per nm², for the two new faces together.", "The slab is bare and stoichiometric. A learned potential (PET-OMat) chose its cut and starting positions, from which r²SCAN relaxed it. A reconstruction may have been missed, and no other thickness was tried.", "The remaining notes are on the crystal's structure and ground state.", "Without a U, r²SCAN can turn an insulating sulfide or selenide with moments into a metal, as r²SCAN did GaV₄S₈ in our tests, though most such metals had no gap in HSE06 either.", "r²SCAN can give a metal moments that are too large, or that the real one lacks, and can choose the wrong order."], "caution": "Some of these results are doubtful; see the notes after them.", "structure": {"origin_choice": 2, "cell": {"a": 4.489, "c": 8.887}, "sites": [["Ba", "2c", 0.25, 0.25, 0.3044], ["Ni", "2c", 0.25, 0.25, 0.9168], ["S", "2a", 0.75, 0.25, 0], ["S", "2c", 0.25, 0.25, 0.6579]], "relaxed_in": "r²SCAN", "starting_structure": "a measured one from the Crystallography Open Database", "slab": {"atoms": 64, "thickness_A": 12.0, "surface_cell": {"a": 6.33, "b": 18.88, "gamma": 90.0}}}, "values": {"surface_energy_J_per_m2": 0.47, "work_function_eV": 3.99, "tensile_surface_stress_averaged_over_directions_N_per_m": 0.8, "outer_atoms_move_out_from_slab_middle_A": {"Ni": -0.87}, "moment_within_spheres_of_topmost_atoms_μB": {"Ni": 0.01}, "their_moment_within_spheres_in_the_crystal_μB": {"Ni": 1.09}}, "ground_state": {"method": "r²SCAN", "program": "dft", "energy_above_hull_meV_per_atom": 22, "magnetic_order": "antiferromagnetic"}, "notes_on_the_results": {"notes": ["Relaxing forms new Ni–Ni bonds of 2.40 Å.", "It moves Ni atoms by up to 1.2 Å, so the values are of a face that has rearranged, and may no longer end as it was cut.", "The slab was started in the crystal's magnetic order, and no other was tried, but the spins of some Ni atoms near a face turned over.", "The remaining notes are on the crystal's structure and ground state.", "In its magnetic order, a distortion strains the crystal by up to 0.3%, which is averaged out in the structure that is given."]}, "run_times": {"this_property": ["The learned potential PET-OMat, first guess at the structure, which DFT may not use (16 atoms): 12 s on 4 vCPUs (AMD EPYC).", "The learned potential PET-OMat, screening and relaxations of candidate slabs, 4 runs: from 54 s (at most 96 atoms, 1 face) to 2.7 min (at most 96 atoms, 12 faces) on 16 vCPUs, summing to 6.2 min.", "r²SCAN relaxation in a fixed cell, 4 runs (spin-polarised, cell with vacuum): from 52 s (32 atoms, 36 k-points, 3 steps) to 9.6 min (32 atoms, 30 k-points, 6 steps) on 16 vCPUs (Intel Xeon), summing to 24 min.", "r²SCAN single point, 6 runs (spin-polarised): from 28 s (16 atoms, 648 k-points) to 5.2 min (32 atoms, 63 k-points, cell with vacuum) on 16 vCPUs, summing to 12 min.", "Together these used 11 vCPU-hours.", "These runs were for 3 cuts of its faces together."]}}